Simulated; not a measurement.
{"material": "amorphous HfO₂", "defect": "Fe in place of Hf", "method": "These results are calculated by density functional theory, in the hybrid HSE06 unless a key names another functional. The film is modelled by 6 periodic cells, with no surface, which were chosen from 12 for a low energy and a wide gap. First the learned potential PET-MAD-S 1.6 quenched them from the melt at about 70 K/ps, with springs to keep hot anions from pairing. r²SCAN then aged each by keeping whichever of over 100 local disturbances lowered it, and r²SCAN+rVV10 relaxed it to zero stress. Plain r²SCAN then relaxed its atoms once more. Each site is a random Hf atom of a cell. The film only relaxes about the defect, and isn't melted or annealed with it, so an impurity that was there during growth may be bonded otherwise. Our plane-wave PAW DFT code relaxed each charge at fixed volume and spin, first in r²SCAN (500 eV) from distorted starts and from the neighbouring charges' structures, and then in HSE06 (450 eV) from the best of those, and at some sites also from the bond that two holes make in the cell with nothing added, at Γ. Spin–orbit coupling and zero-point motion are left out. Charged cells have Kumagai and Oba's correction, and vertical levels that of Gake et al., both in our own code, with the film's dielectric constants from perturbation theory in r²SCAN, at Γ in one to three of its cells. A carrier that is trapped away from the defect gets a point charge of its own, even in a neutral cell. Where such a neutral has one pair and no spin, the defect's point charge is shifted by the dipole of the ions' moves. With a distant carrier the correction is rough, and can be off by more than the error stated below.", "known_error": "In our tests, mostly on vacancies, H and main-group guests in oxides and nitrides, a site's thermodynamic level in HSE06 moved by 0.05 eV in VASP at the same structures (root mean square), by 0.2 in a cell four times as large, and by 0.2 with 60% more starts, which moved a mean of six sites by 0.1. Most hardly moved, and a few by 1 eV or more. Those starts moved HSE06's vertical levels by 0.4 eV, and formation energies in both HSE06 and r²SCAN by 0.2, apart from two sites in Si₃N₄. Where we compared them, HSE06's gaps of such cells lay from about 1.5 eV under measured ones (SiO₂ and AlN) to about 1 over (Nb₂O₅), so whether a level near an edge is in a real film's gap isn't settled.", "check_against_measurements": "In HSE06, eleven vertical levels in amorphous oxides were 0.9 eV from measured absorption, photoemission and detrapping energies (root mean square), which misses our bar of 0.6, though an absorption also has the attraction that these leave out. The error in a change was 1.2 eV, against 2.1 for predicting none. HSE06's thermodynamic levels in two silicate glasses failed against redox potentials in melts: under 80% of pairs were in order, and changes were worse than predicting none. A melt compensates each charge and these cells don't, and the errors follow the defect's charge, by about 1 eV for each unit.", "definitions": "A level is the Fermi level at which two relaxed charges are equal in energy, whatever barrier lies between them. A vertical level keeps the atoms of its first charge, and has no attraction between electron and hole. Each method's edges are its own highest filled and lowest empty levels of the same cell with nothing added. They can be tail states, and they and the film's own traps can lie on the miscoordinated atoms that a fast quench leaves. U is the level at which a charge gains an electron less that at which it loses one. It is given only at sites where every carrier is on or beside the defect, and the spin on the Fe changes in both steps with no bond between anions made or broken, so its mean needn't be the difference of the mean levels. A carrier counts as spread if under about half of it lies in a sphere of 15 atoms' volume. So small a cell can't hold a shallow, hydrogen-like state. A state with no unpaired electron is spin-restricted. Each method has its own state of each charge, which is the lowest that it found before any correction, except that one with a spread carrier has to be 0.7 eV lower to count, and one with a carrier trapped elsewhere 0.5 eV. Charges that weren't tried can be lower, as the film itself can trap further carriers. A bond is any contact within 0.45 Å of the covalent radii's sum that no third atom bridges at over 80°. But two cations, or two anions, that have two N or O neighbours in common count as bonded only if they share a filled orbital near the gap. Formation energies have the Fermi level at the method's own valence edge, and exchange atoms with bcc Fe and hcp Hf. They leave out what the glass itself gained, where undoing the defect shows a gain. If the Fe held all the change, its formal valence would be the charge plus 4. An atom's spin or share is that in its Voronoi cell. Where a state lists contacts between the film's cations, two that have an N or O neighbour in common appear only if they share a filled orbital near the gap. A real bond can be missing from that list.", "charges_tried": ["+1", "0", "−1", "−2", "−3"], "site": "6 of 6", "place_angstrom": [7.99, 10.23, 10.1], "bonds_of_the_Hf_that_was_there_in_r2scan": "O at 2.02, O at 2.08, O at 2.08, O at 2.12, O at 2.19, O at 2.23, O at 2.36 Å", "the_host_cells_atoms_by_number_of_bonds_in_r2scan": {"Hf": {"5": 1, "6": 12, "7": 19, "8": 4}, "O": {"2": 3, "3": 42, "4": 25, "5": 2}}, "structure_before_relaxing_made_from_the_r2scan_host": {"lattice_angstrom": [[11.318, 0.218, -0.187], [0.216, 10.967, -0.018], [-0.187, -0.018, 10.689]], "positions_angstrom": {"Hf1": [10.1, 7.27, 6.88], "Hf2": [10.08, 7.34, -0.16], "Hf3": [4.22, 4.71, 1.27], "Hf4": [3.18, 8.56, 7.41], "Hf5": [4.3, 5.72, 5.97], "Hf6": [0.74, 1.91, 9.26], "Hf7": [3.31, 7.65, 10.53], "Hf8": [9.92, 6.94, 3.65], "Hf9": [4.31, 1.42, 3.61], "Hf10": [8.03, 4.73, 6.18], "Hf11": [1.18, 5.61, 9.34], "Hf12": [7.8, 1.91, 4.42], "Hf13": [5.63, 3.45, 8.88], "Hf14": [8.94, 9.8, 5.06], "Hf15": [10.22, 3.78, 3.94], "Hf16": [-0.33, 9.79, 8.67], "Hf17": [8.78, 4.35, 9.51], "Hf18": [6.71, 10.39, 2.45], "Hf19": [6.57, 7.14, 8.35], "Hf20": [2.04, 3.28, 3.38], "Hf21": [1.45, 6.5, 2.17], "Hf22": [1.15, 5.49, 5.66], "Hf23": [7.9, 4.55, 2.11], "Hf24": [3.75, 8.6, 3.21], "Hf25": [6.62, 7.55, 4.53], "Hf26": [10.22, 2.08, 1.03], "Hf27": [1.9, 0.21, 1.03], "Hf28": [3.78, 1.9, 6.77], "Hf29": [4.54, -0.04, 9.56], "Hf30": [0.54, 1.5, 5.99], "Hf31": [6.94, 7.34, 1.05], "Hf32": [6.18, 10.42, 6.59], "Hf33": [1.08, 9.06, 5.13], "Hf34": [10.05, 9.96, 1.89], "Hf35": [8.76, 1.84, 7.6], "O36": [9.69, 5.17, 2.56], "O37": [3.11, 9.21, 5.15], "O38": [9.78, 5.43, 5.28], "O39": [1.72, 8.12, 3.36], "O40": [7.88, 0.41, 6.14], "O41": [3.01, 9.28, 1.21], "O42": [3.91, 9.16, 9.28], "O43": [-0.02, 0.03, 1.91], "O44": [1.46, 3.71, 9.03], "O45": [4.67, 6.93, 7.61], "O46": [5.22, 1.12, 5.49], "O47": [6.82, 5.11, 8.75], "O48": [8.09, 9.11, 1.48], "O49": [5.84, 8.35, 2.53], "O50": [0.67, 3.43, 5.29], "O51": [7.43, 2.56, 8.99], "O52": [6.85, 9.63, 4.55], "O53": [2.89, 4.73, 4.82], "O54": [10.83, 1.2, 7.48], "O55": [6.56, 8.44, 6.69], "O56": [8.64, 3.49, 0.59], "O57": [6.64, 10.46, 8.54], "O58": [4.18, 3.32, 2.84], "O59": [8.41, 6.46, 7.53], "O60": [6.31, 1.42, 3.07], "O61": [10.65, 7.96, 8.67], "O62": [4.65, 7.15, 4.48], "O63": [10.56, 7.67, 1.81], "O64": [8.84, 0.55, 0.82], "O65": [4.28, 10.51, 7.26], "O66": [7.81, 4.04, 4.18], "O67": [8.43, 6.07, 0.42], "O68": [6.09, 5.48, 1.71], "O69": [6.28, 10.68, 0.41], "O70": [13.85, 1.58, 2.38], "O71": [8.97, 2.56, 2.78], "O72": [8.68, 7.77, 5.19], "O73": [9.27, 3.87, 7.57], "O74": [4.69, 10.48, 3.01], "O75": [0.48, 5.53, 3.71], "O76": [0.31, 5.68, 7.47], "O77": [3.1, 5.57, 10.33], "O78": [8.67, 10.98, 3.39], "O79": [-0.68, 5.29, -0.74], "O80": [1.95, 1.55, 7.47], "O81": [4.43, 3.86, 7.11], "O82": [10.03, 2.55, 9.59], "O83": [2.17, 4.61, 1.87], "O84": [4.95, 3.51, 10.67], "O85": [4.87, 1.65, 8.45], "O86": [10.4, 9.15, 3.78], "O87": [9.76, 2.22, 5.3], "O88": [2.78, 1.97, 4.98], "O89": [3.51, 6.84, 1.9], "O90": [2.57, 6.8, 6.28], "O91": [0.65, 10.94, 4.84], "O92": [10.21, 9.42, -0.15], "O93": [1.0, 6.91, 0.3], "O94": [5.38, 7.29, 10.3], "O95": [8.98, 0.03, 8.69], "O96": [7.32, 2.83, 6.29], "O97": [11.37, 7.46, 5.24], "O98": [12.01, 2.19, 11.05], "O99": [2.2, 7.41, 8.86], "O100": [10.13, 9.39, 6.61], "O101": [0.15, 2.76, 2.81], "O102": [7.8, 8.15, 9.74], "O103": [3.03, 0.9, 10.38], "O104": [7.86, 6.76, 3.06], "O105": [1.33, 9.34, 7.2], "O106": [0.72, -0.22, 9.83], "O107": [6.39, 5.84, 5.77], "Fe108": [7.99, 10.23, 10.1]}}, "gap_in_hse06_ev": 5.61, "gap_in_r2scan_ev": 4.49, "levels": [{"charges": "+1/0", "above_valence_edge_in_hse06_ev": 1.97, "below_conduction_edge_in_hse06_ev": 3.64, "above_valence_edge_in_r2scan_ev": 0.5, "notes_on_hse06": ["Here a carrier lies mainly on the film's atoms beyond the defect's first neighbours at charge +1, in a trap that the film has anyway or that the defect made."]}, {"charges": "0/−1", "above_valence_edge_in_hse06_ev": 1.13, "below_conduction_edge_in_hse06_ev": 4.48, "above_valence_edge_in_r2scan_ev": 0.99}, {"charges": "−1/−2", "above_valence_edge_in_hse06_ev": 3.24, "below_conduction_edge_in_hse06_ev": 2.37, "above_valence_edge_in_r2scan_ev": 2.76}, {"charges": "−2/−3", "above_valence_edge_in_hse06_ev": 5.05, "below_conduction_edge_in_hse06_ev": 0.56, "above_valence_edge_in_r2scan_ev": 4.61, "notes_on_hse06": ["Here a carrier lies mainly on the film's atoms beyond the defect's first neighbours at charge −3, in a trap that the film has anyway or that the defect made."]}, {"charges": "+1/−1", "above_valence_edge_in_hse06_ev": 1.55, "below_conduction_edge_in_hse06_ev": 4.06, "above_valence_edge_in_r2scan_ev": 0.75, "notes_on_hse06": ["Here a carrier lies mainly on the film's atoms beyond the defect's first neighbours at charge +1, in a trap that the film has anyway or that the defect made."]}], "vertical_levels": [{"from_charge": "0", "to_charge": "−1", "above_valence_edge_in_hse06_ev": 2.58, "below_conduction_edge_in_hse06_ev": 3.03}, {"from_charge": "−1", "to_charge": "−2", "above_valence_edge_in_hse06_ev": 4.4, "below_conduction_edge_in_hse06_ev": 1.21}, {"from_charge": "−2", "to_charge": "−1", "above_valence_edge_in_hse06_ev": 2.05, "below_conduction_edge_in_hse06_ev": 3.56}], "u_by_charge_in_hse06_ev": {"−1": 2.11}, "states_in_hse06": [{"charge": "+1", "unpaired_electrons": 5, "carriers": "some trapped elsewhere in the film", "lowest_of_the_charges_tried_at_fermi_levels": "below 1.55 eV", "formation_energy_in_r2scan_ev": 7.38, "correction_included_in_hse06_ev": -0.05, "bonds_of_the_added_Fe": "O at 1.96, O at 1.96, O at 2.03, O at 2.05, O at 2.17 Å", "new_bonds_between_anions": ["O82–O98 at 1.47 Å"], "atoms_with_most_spin": [{"atom": "Fe108", "spin": 4.3}, {"atom": "O57", "spin": 0.14, "from_the_added_atom_angstrom": 2.0, "bonds": "Fe at 1.96, Hf at 2.01, Hf at 2.12 Å"}, {"atom": "O95", "spin": 0.13, "from_the_added_atom_angstrom": 2.0, "bonds": "Fe at 1.96, Hf at 2.01, Hf at 2.11 Å"}, {"atom": "O102", "spin": 0.12, "from_the_added_atom_angstrom": 2.0, "bonds": "Fe at 2.03, Hf at 2.07, Hf at 2.34, Hf at 2.70 Å"}], "trapped_pairs": [{"what": "two holes, in a new bond", "mainly_on": [{"atom": "O82", "from_the_added_atom_angstrom": 4.3, "bonds": "O at 1.47, Hf at 2.18, Hf at 2.19, Hf at 2.70 Å"}, {"atom": "O98", "from_the_added_atom_angstrom": 5.2, "bonds": "O at 1.47, Hf at 2.13, Hf at 2.18 Å"}]}], "other_minima": [{"uncorrected_energy_over_this_in_hse06_ev": 1.0, "unpaired_electrons": 3}, {"uncorrected_energy_over_this_in_hse06_ev": 1.1, "unpaired_electrons": 3}, {"uncorrected_energy_over_this_in_hse06_ev": 1.13, "unpaired_electrons": 5, "carriers": "on or beside the defect"}, {"uncorrected_energy_over_this_in_hse06_ev": 1.72, "unpaired_electrons": 3}, {"uncorrected_energy_over_this_in_hse06_ev": 1.9, "unpaired_electrons": 3, "carriers": "on or beside the defect"}, {"uncorrected_energy_over_this_in_hse06_ev": 1.93, "unpaired_electrons": 5, "carriers": "on or beside the defect"}, {"uncorrected_energy_over_this_in_hse06_ev": 1.96, "unpaired_electrons": 5, "carriers": "on or beside the defect"}], "unpaired_electrons_tried_in_either_method": [1, 3, 5], "starts": {"HSE06": 8, "r²SCAN": 17}, "largest_force_ev_per_angstrom": 0.012, "relaxed_positions_of_atoms_that_moved_over_0.15_angstrom": {"Hf2": [10.24, 7.35, -0.14], "Hf5": [4.39, 5.82, 6.09], "Hf6": [1.14, 1.78, 9.1], "Hf17": [8.74, 4.51, 9.45], "Hf22": [1.21, 5.41, 5.78], "Hf26": [10.05, 2.05, 1.15], "Hf28": [3.72, 2.46, 6.55], "Hf29": [4.47, 0.01, 9.42], "O42": [3.65, 9.26, 9.4], "O44": [1.66, 3.66, 8.84], "O45": [4.74, 7.11, 7.6], "O46": [5.04, 1.29, 5.52], "O48": [8.11, 9.07, 1.63], "O53": [3.0, 4.36, 5.42], "O55": [6.75, 8.57, 6.8], "O56": [8.74, 3.6, 0.52], "O57": [6.6, 10.78, 8.52], "O59": [8.48, 6.38, 7.64], "O63": [10.7, 7.54, 1.85], "O65": [4.35, 10.27, 7.34], "O67": [8.52, 6.19, 0.37], "O70": [13.82, 1.67, 2.13], "O75": [0.73, 5.33, 3.77], "O80": [2.07, 1.53, 7.29], "O81": [4.73, 4.13, 7.27], "O82": [10.53, 2.52, 9.82], "O84": [4.99, 3.38, 10.75], "O85": [4.63, 1.79, 8.29], "O88": [2.62, 1.85, 4.82], "O91": [0.54, 10.84, 4.8], "O92": [10.36, 9.39, -0.1], "O98": [11.61, 2.68, 10.81], "O99": [2.26, 7.27, 8.83], "O102": [7.69, 8.37, 9.76], "O103": [2.8, 0.99, 10.21], "Fe108": [7.85, 10.38, 9.97]}}, {"charge": "0", "unpaired_electrons": 4, "carriers": "on or beside the defect", "formation_energy_in_r2scan_ev": 7.88, "bonds_of_the_added_Fe": "O at 1.78, O at 1.81, O at 1.82, O at 1.92, O at 2.11 Å", "atoms_with_most_spin": [{"atom": "Fe108", "spin": 3.5}, {"atom": "O51", "spin": 0.14, "from_the_added_atom_angstrom": 2.1, "bonds": "Hf at 2.05, Fe at 2.11, Hf at 2.15, Hf at 2.62 Å"}, {"atom": "O64", "spin": 0.12, "from_the_added_atom_angstrom": 1.8, "bonds": "Fe at 1.78, Hf at 2.20, Hf at 2.25 Å"}], "other_minima": [{"uncorrected_energy_over_this_in_hse06_ev": 0.71, "unpaired_electrons": 4, "carriers": "some trapped elsewhere in the film"}, {"uncorrected_energy_over_this_in_hse06_ev": 2.08, "unpaired_electrons": 4}], "unpaired_electrons_tried_in_either_method": [0, 2, 4], "starts": {"HSE06": 3, "r²SCAN": 16}, "largest_force_ev_per_angstrom": 0.025, "relaxed_positions_of_atoms_that_moved_over_0.15_angstrom": {"Hf16": [-0.45, 9.77, 8.77], "Hf28": [3.66, 2.42, 6.62], "Hf29": [4.42, 0.02, 9.42], "Hf34": [9.97, 9.9, 1.78], "O42": [3.69, 9.23, 9.39], "O43": [-0.15, 0.09, 1.86], "O46": [5.03, 1.25, 5.58], "O51": [7.37, 2.26, 9.05], "O53": [2.96, 4.41, 5.33], "O55": [6.72, 8.56, 6.83], "O57": [6.63, 10.75, 8.56], "O64": [8.72, 0.58, 0.67], "O65": [4.38, 10.27, 7.34], "O69": [6.35, 10.98, 0.29], "O81": [4.63, 4.12, 7.29], "O85": [4.62, 1.76, 8.3], "O88": [2.62, 1.82, 4.93], "O91": [0.51, 10.86, 4.86], "O92": [10.41, 9.39, -0.13], "O93": [1.17, 6.96, 0.29], "O95": [8.89, 0.13, 8.79], "O102": [7.85, 7.91, 9.8], "Fe108": [7.71, 11.31, 9.91]}}, {"charge": "−1", "unpaired_electrons": 5, "carriers": "on or beside the defect", "lowest_of_the_charges_tried_at_fermi_levels": "above 1.55 eV and below 3.24 eV", "formation_energy_in_r2scan_ev": 8.87, "correction_included_in_hse06_ev": 0.26, "bonds_of_the_added_Fe": "O at 1.92, O at 2.00, O at 2.03, O at 2.09, O at 2.17, O at 2.37 Å", "atoms_with_most_spin": [{"atom": "Fe108", "spin": 4.28}, {"atom": "O95", "spin": 0.16, "from_the_added_atom_angstrom": 1.9, "bonds": "Fe at 1.92, Hf at 2.03, Hf at 2.12 Å"}, {"atom": "O57", "spin": 0.12, "from_the_added_atom_angstrom": 2.0, "bonds": "Hf at 1.99, Fe at 2.00, Hf at 2.15 Å"}, {"atom": "O64", "spin": 0.11, "from_the_added_atom_angstrom": 2.0, "bonds": "Fe at 2.03, Hf at 2.09, Hf at 2.10 Å"}], "other_minima": [{"uncorrected_energy_over_this_in_hse06_ev": 0.06, "unpaired_electrons": 5}], "unpaired_electrons_tried_in_either_method": [1, 3, 5], "starts": {"HSE06": 2, "r²SCAN": 18}, "largest_force_ev_per_angstrom": 0.04, "relaxed_positions_of_atoms_that_moved_over_0.15_angstrom": {"O48": [8.14, 9.02, 1.66], "O103": [3.14, 0.85, 10.49]}}, {"charge": "−2", "unpaired_electrons": 4, "carriers": "on or beside the defect", "lowest_of_the_charges_tried_at_fermi_levels": "above 3.24 eV and below 5.05 eV", "formation_energy_in_r2scan_ev": 11.64, "correction_included_in_hse06_ev": 0.7, "bonds_of_the_added_Fe": "O at 1.95, O at 1.99, O at 2.02, O at 2.28, O at 2.33 Å", "atoms_with_most_spin": [{"atom": "Fe108", "spin": 3.69}], "unpaired_electrons_tried_in_either_method": [0, 2, 4], "starts": {"HSE06": 3, "r²SCAN": 14}, "largest_force_ev_per_angstrom": 0.011, "relaxed_positions_of_atoms_that_moved_over_0.15_angstrom": {"Hf34": [9.98, 9.98, 1.74], "O48": [8.09, 9.03, 1.61], "O63": [10.6, 7.51, 1.76], "O67": [8.41, 5.94, 0.51], "O69": [6.09, 10.81, 0.51], "O92": [10.41, 9.37, -0.13], "O93": [1.19, 6.98, 0.26], "O102": [7.82, 7.88, 9.82], "O103": [2.89, 0.92, 10.26], "Fe108": [7.75, 11.28, 9.96]}}, {"charge": "−3", "unpaired_electrons": 5, "carriers": "some trapped elsewhere in the film", "lowest_of_the_charges_tried_at_fermi_levels": "above 5.05 eV", "formation_energy_in_r2scan_ev": 16.24, "correction_included_in_hse06_ev": 1.12, "bonds_of_the_added_Fe": "O at 1.95, O at 1.97, O at 2.02, O at 2.27, O at 2.28 Å", "atoms_with_most_spin": [{"atom": "Fe108", "spin": 3.68}, {"atom": "Hf22", "spin": 0.28, "from_the_added_atom_angstrom": 8.6, "bonds": "O at 2.01, O at 2.06, O at 2.11, O at 2.11, O at 2.12, O at 2.17 Å"}, {"atom": "Hf5", "spin": 0.19, "from_the_added_atom_angstrom": 7.5, "bonds": "O at 2.04, O at 2.07, O at 2.12, O at 2.12, O at 2.13, O at 2.20 Å"}], "other_minima": [{"uncorrected_energy_over_this_in_hse06_ev": 0.53, "unpaired_electrons": 3, "carriers": "on or beside the defect"}], "unpaired_electrons_tried_in_either_method": [1, 3, 5], "starts": {"HSE06": 3, "r²SCAN": 16}, "largest_force_ev_per_angstrom": 0.042, "relaxed_positions_of_atoms_that_moved_over_0.15_angstrom": {"Hf28": [3.78, 2.18, 6.72], "Hf34": [9.98, 9.98, 1.74], "O37": [3.03, 9.48, 4.9], "O42": [3.75, 9.2, 9.39], "O51": [7.44, 2.4, 9.0], "O54": [10.91, 1.36, 7.49], "O57": [6.58, 10.61, 8.54], "O63": [10.63, 7.47, 1.75], "O65": [4.31, 10.29, 7.27], "O69": [6.1, 10.83, 0.47], "O81": [4.62, 3.97, 7.12], "O85": [4.73, 1.69, 8.4], "O90": [2.52, 7.08, 6.09], "O91": [0.47, 10.9, 4.92], "O92": [10.43, 9.36, -0.12], "O93": [1.22, 6.92, 0.26], "O102": [7.83, 7.88, 9.8], "O103": [2.89, 0.93, 10.26], "Fe108": [7.76, 11.31, 9.95]}}]}